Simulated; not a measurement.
{"formula": "MnAuTe4", "space_group": "P2/m", "property": "Bader charges", "method": {"name": "r²SCAN+rVV10, with Bader's analysis of the density", "program": "our DFT code", "known_error": "In our tests on over 100 crystals, our DFT code's and VASP's mean charges of an element differed by 0.01 e in the median, and by about 0.3 e at most, in perchlorates, where our DFT code's match a calculation with all the electrons."}, "notes": ["Sites are numbered by element in the order of the structure's list, and are given only where an element's atoms differ by 0.05 e or more.", "A Bader charge is not an oxidation state: in a salt it's usually smaller, and in an alloy it also counts how the atoms share the space.", "Our own script averages the atoms' charges, and gives any maximum of the density on a bond between two like atoms of a non-metal or metalloid to those atoms.", "Electrons between the atoms, as in an electride, count as an atom's unless the density has a maximum there.", "The values leave out spin–orbit coupling.", "The remaining notes are on the crystal's structure and ground state.", "r²SCAN+rVV10 can give a metal moments that are too large, or that the real one lacks, and can choose the wrong order."], "structure": {"cell": {"a": 5.497, "b": 4.067, "c": 7.427, "beta": 90.36}, "sites": [["Mn", "1a", 0, 0, 0], ["Au", "1f", 0, 0.5, 0.5], ["Te", "2m", 0.2336, 0, 0.3365], ["Te", "2n", 0.3091, 0.5, 0.873]], "relaxed_in": "r²SCAN+rVV10", "starting_structure": "a calculated one, made by putting other elements into a structure from the Materials Project or the Crystallography Open Database and relaxing it with the learned potential PET-OMat"}, "values": {"mean_charges_e": {"Mn": 0.92, "Au": -0.28, "Te": -0.16}, "charges_of_unlike_sites_e": {"Te1": -0.02, "Te2": -0.3}, "mean_basin_volumes_Å3": {"Mn": 13.3, "Au": 23.8, "Te": 32.2}}, "ground_state": {"method": "r²SCAN+rVV10", "program": "our DFT code", "energy_above_hull_meV_per_atom": 13, "magnetic_order": "ferromagnetic"}, "run_times": {"this_property": ["Our DFT code, r²SCAN+rVV10 single point with Bader charges (6 atoms, 560 k-points, spin-polarised): 52 s on 16 vCPUs (AMD EPYC)."]}}